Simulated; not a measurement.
{"material": "amorphous Al₅₂Hf₄₈ oxynitride with 11% N", "family": "amorphous high-κ oxides", "design": {"base": "Hf", "second": "Al", "second_percent": 52, "third": null, "third_percent": 0, "fourth": null, "fourth_percent": 0, "nitrogen": 11}, "nominal_atomic_percent": {"Al": 19.63, "Hf": 18.12, "N": 6.85, "O": 55.41}, "method": "One cell of this glass, which learned potentials quenched from the melt and DFT then relaxed. One cell's values scatter about the glass's. Springs kept the hot anions from pairing. So fast a quench leaves more disorder than a real glass has, and the composition may really crystallise or unmix. VASP then calculated the cells in r²SCAN+rVV10 at one k-point, without spin. A cell counts as relaxed if no force is over 0.15 eV/Å. A learned potential proposes how the ions follow a strain or a field, and directions in which it slides are pinned. That can leave one cell's modulus a fifth too high. The moduli are Voigt's averages, an upper bound. Neighbours are counted within 1.32 times the cation's usual distance to its three nearest anions, and their means are over the cations. The mean bond length averages each kind of bond's median. The formation energy is from the elements' crystals and molecules, whose runs had their own cutoff and k-meshes, with no correction. The electrons' responses are plain r²SCAN's. The spectrum is of independent electrons on a finer mesh, with the empty bands raised by HSE06's shift. Tauc's line is fitted where α is 30,000 to 200,000 per cm, and no gap is given where it ends well below the cells' lowest transitions. The index is at 633 nm, from ε∞ in a finite field, with that spectrum's dispersion.", "check_against_measurements": {"summary": "Against measurements on dense films and bulk glasses of oxides and oxynitrides, this method's mean error, and its root-mean-square error in a change, were: density 1% low and 5% (45 cases); Young's modulus 18% low and 21% (29 cases); index 1% high and 3% (34 cases); dielectric constant κ 3% low and 37% (76 cases); Tauc gap 13% low and 23% (31 cases, and 1 with no value). Over amorphous materials of all sorts, they were 1% high and 2% for 50 bond lengths, and 1% high and 13% for 53 coordination numbers. No formation energy or thermal conductivity was compared.", "properties": {"density": {"bar": "met", "least_change_taken_as_resolved": "12%"}, "Young's modulus": {"bar": "missed, with an error in a change of 21% (23% among films), against a bar of 11% and 64% for predicting no change", "least_change_taken_as_resolved": "26%"}, "refractive index": {"bar": "missed, with an error in a change of 4.1% among films, against a bar of 3.5% and 19% for predicting no change", "least_change_taken_as_resolved": "7%"}, "dielectric constant κ": {"bar": "missed, with an error in a change of 37% (45% among films), against a bar of 15% and 90% for predicting no change", "least_change_taken_as_resolved": "57%"}, "Tauc gap": {"bar": "missed, with an error in a change of 23%, against a bar of 9% and 39% for predicting no change", "least_change_taken_as_resolved": "26%"}, "mean bond length": {"bar": "missed, with an error in a change of 2.7% among films, against a bar of 2% and 22% for predicting no change", "least_change_taken_as_resolved": "4%"}, "mean coordination number": {"bar": "missed, with an error in a change of 13% (15% among films), against a bar of 10% and 69% for predicting no change", "least_change_taken_as_resolved": "17%"}}}, "atoms_in_the_cell": {"Al": 19, "Hf": 18, "N": 7, "O": 54}, "density_g_per_cm3": 6.355, "youngs_modulus_gpa": 148.734, "mean_coordination": 5.054, "mean_bond_length_angstrom": 1.98, "formation_energy_ev_per_atom": -3.202, "bulk_modulus_gpa": 108.632, "shear_modulus_gpa": 58.474, "failures": [], "structure_from_the_learned_potential": {"cubic_cell_side_angstrom": 10.713, "positions_angstrom": {"Al": [[7.368, 0.51, 0.298], [4.115, 5.376, 9.926], [4.466, 2.298, 10.52], [1.502, 1.582, 5.166], [7.006, 4.218, 4.115], [1.001, 5.023, 1.79], [1.658, 6.578, 8.612], [4.182, 8.097, 9.587], [8.575, 4.983, 6.381], [8.066, 7.922, 7.95], [6.7, 2.19, 5.912], [9.314, 5.096, 3.014], [7.426, 3.486, 0.89], [6.572, 6.508, 0.301], [3.702, 10.5, 5.165], [9.582, 7.501, 1.591], [3.833, 3.818, 4.322], [2.049, 7.733, 0.815], [6.027, 8.502, 5.8]], "Hf": [[4.189, 5.792, 6.521], [2.693, 0.172, 9.704], [9.432, 5.214, 9.732], [2.166, 1.979, 2.231], [0.142, 3.229, 7.868], [0.385, 9.927, 2.398], [4.274, 6.219, 2.7], [1.152, 4.874, 5.196], [3.512, 2.584, 7.572], [9.227, 7.727, 4.753], [4.1, 9.662, 1.938], [10.155, 8.998, 9.694], [10.139, 1.423, 10.376], [5.5, 1.61, 2.557], [5.63, 10.619, 7.919], [1.242, 8.276, 6.296], [7.159, 8.874, 2.602], [9.458, 0.276, 6.812]], "N": [[0.28, 8.289, 0.736], [5.916, 2.528, 0.815], [2.858, 6.764, 9.946], [9.263, 9.149, 2.872], [3.401, 1.029, 0.805], [5.123, 8.021, 2.595], [6.317, 10.518, 1.742]], "O": [[8.525, 6.839, 6.629], [9.838, 6.769, 3.12], [1.854, 1.891, 8.648], [3.06, 5.479, 4.401], [10.118, 5.556, 1.069], [4.304, 1.242, 9.035], [5.797, 7.745, 10.084], [4.83, 5.84, 8.345], [8.984, 10.34, 0.013], [9.652, 1.497, 8.388], [2.593, 9.2, 5.354], [9.047, 9.405, 7.998], [1.698, 3.554, 1.257], [7.241, 3.862, 5.919], [6.717, 0.223, 9.441], [7.531, 4.999, 10.653], [7.77, 7.359, 1.348], [4.354, 3.822, 6.024], [5.011, 5.645, 0.821], [8.81, 4.358, 8.077], [0.384, 6.809, 5.279], [0.48, 5.339, 8.692], [0.523, 0.914, 1.322], [8.404, 2.018, 0.536], [8.852, 7.229, 9.418], [10.278, 9.306, 5.678], [3.928, 9.517, 8.499], [1.933, 3.839, 6.911], [7.317, 8.518, 4.612], [5.429, 1.766, 7.019], [10.384, 3.36, 9.961], [0.243, 4.525, 3.358], [7.737, 0.819, 6.204], [0.148, 1.627, 6.215], [2.973, 1.142, 6.069], [7.959, 4.05, 2.513], [10.211, 4.249, 6.089], [2.07, 3.067, 4.387], [8.333, 5.485, 4.507], [0.852, 8.155, 8.309], [6.561, 8.681, 7.474], [0.719, 10.529, 9.623], [3.94, 2.868, 2.854], [4.058, 0.262, 3.486], [3.247, 9.075, 0.135], [5.151, 7.072, 5.514], [2.296, 6.272, 1.888], [5.404, 4.853, 3.69], [3.893, 3.672, 9.547], [2.382, 6.583, 6.955], [6.462, 2.367, 4.128], [2.206, 8.976, 2.378], [5.218, 10.043, 5.836], [1.239, 0.635, 3.709]]}}, "structure_relaxed_by_dft": {"cubic_cell_side_angstrom": 10.699, "positions_angstrom": {"Al": [[7.36, 0.528, 0.303], [4.117, 5.359, 9.917], [4.457, 2.28, 10.499], [1.488, 1.572, 5.168], [7.003, 4.228, 4.119], [1.005, 5.01, 1.782], [1.663, 6.576, 8.602], [4.186, 8.078, 9.553], [8.566, 4.982, 6.387], [8.038, 7.91, 7.954], [6.682, 2.203, 5.916], [9.311, 5.086, 3.0], [7.42, 3.483, 0.888], [6.571, 6.499, 0.304], [3.693, 10.491, 5.151], [9.57, 7.492, 1.602], [3.83, 3.821, 4.31], [2.058, 7.723, 0.814], [6.02, 8.507, 5.787]], "Hf": [[4.188, 5.789, 6.495], [2.689, 0.151, 9.689], [9.422, 5.211, 9.72], [2.156, 1.97, 2.256], [0.135, 3.22, 7.858], [0.385, 9.899, 2.392], [4.264, 6.222, 2.707], [1.142, 4.858, 5.187], [3.5, 2.584, 7.564], [9.215, 7.704, 4.745], [4.102, 9.678, 1.906], [10.137, 8.989, 9.684], [10.138, 1.43, 10.365], [5.493, 1.625, 2.556], [5.63, 10.618, 7.903], [1.244, 8.256, 6.29], [7.144, 8.868, 2.596], [9.435, 0.273, 6.807]], "N": [[0.28, 8.258, 0.731], [5.916, 2.514, 0.805], [2.863, 6.75, 9.941], [9.254, 9.115, 2.874], [3.421, 1.014, 0.814], [5.118, 8.025, 2.57], [6.298, 10.509, 1.737]], "O": [[8.497, 6.825, 6.633], [9.852, 6.748, 3.12], [1.84, 1.889, 8.64], [3.042, 5.471, 4.401], [10.103, 5.533, 1.069], [4.286, 1.226, 9.02], [5.805, 7.733, 10.06], [4.819, 5.827, 8.327], [8.977, 10.332, 0.031], [9.638, 1.488, 8.385], [2.592, 9.184, 5.336], [9.015, 9.395, 7.999], [1.699, 3.536, 1.257], [7.228, 3.871, 5.92], [6.723, 0.241, 9.425], [7.518, 4.988, 10.633], [7.766, 7.336, 1.356], [4.342, 3.812, 6.011], [5.011, 5.639, 0.827], [8.796, 4.339, 8.074], [0.38, 6.786, 5.283], [0.475, 5.344, 8.666], [0.563, 0.896, 1.301], [8.409, 2.025, 0.555], [8.841, 7.22, 9.411], [10.263, 9.286, 5.692], [3.921, 9.496, 8.473], [1.922, 3.822, 6.889], [7.311, 8.509, 4.607], [5.413, 1.78, 7.02], [10.374, 3.362, 9.951], [0.249, 4.504, 3.35], [7.707, 0.82, 6.216], [0.131, 1.627, 6.209], [2.955, 1.131, 6.068], [7.941, 4.053, 2.515], [10.186, 4.237, 6.081], [2.071, 3.041, 4.369], [8.338, 5.487, 4.507], [0.854, 8.153, 8.301], [6.54, 8.674, 7.462], [0.712, 10.514, 9.591], [3.944, 2.891, 2.834], [4.033, 0.289, 3.476], [3.25, 9.059, 0.118], [5.135, 7.082, 5.485], [2.296, 6.259, 1.885], [5.401, 4.861, 3.698], [3.889, 3.657, 9.529], [2.388, 6.572, 6.948], [6.457, 2.373, 4.13], [2.213, 8.967, 2.354], [5.217, 10.052, 5.816], [1.217, 0.629, 3.709]]}}, "run_times": ["melt and quench on the learned potential PET-MAD-S 1.6 (with VASP's single points, to correct its pressure), 6 runs (98 to 101 atoms): 3,873 to 8,260 s each on 4 vCPUs (AMD EPYC, Intel Xeon).", "r²SCAN+rVV10 relaxation in VASP, 6 runs (98 to 101 atoms): 258 to 705 s each on 16 vCPUs (AMD EPYC, Intel Xeon).", "r²SCAN response to a field in VASP, 4 runs (98 atoms): 702 to 3,566 s each on 16 vCPUs (AMD EPYC, Intel Xeon).", "r²SCAN+rVV10 force constants in VASP, 4 runs (98 atoms): 604 to 1,747 s each on 16 vCPUs (AMD EPYC).", "r²SCAN+rVV10 elastic constants in VASP, 6 runs (98 to 101 atoms): 697 to 1,368 s each on 16 vCPUs (AMD EPYC).", "HSE06 levels in VASP, 4 runs (98 atoms): 117 to 228 s each on 16 vCPUs (AMD EPYC, Intel Xeon).", "r²SCAN optical spectrum in VASP, 4 runs (98 atoms): 481 to 700 s each on 16 vCPUs (AMD EPYC)."]}